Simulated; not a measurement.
{"formula": "W2Pd3Pt", "space_group": "Pmm2", "property": "electric field gradients and quadrupole couplings", "method": {"name": "r²SCAN", "program": "our DFT code", "known_error": "These runs use's own PAW data, which differ from the ground state's."}, "notes": ["The gradients are for atoms at rest. Vzz is the tensor's principal value of largest size. A coupling is the size of eQVzz/h, for the isotope's tabulated quadrupole moment Q (Stone, IAEA, INDC(NDS)-0833, 2021). A site's number counts its element's sites in the structure's order.", "Spin–orbit coupling is left out, which can move the gradients at and beside W and Pt. In our tests it moved some heavy elements' by next to nothing, and Bi's in Bi₂Se₃ by over half."], "caution": "Some of these results are doubtful; see the notes after them.", "values": {"sites": {"W1": {"Vzz_1e21_V_per_m2": -7.75, "asymmetry": 0.88}, "W2": {"Vzz_1e21_V_per_m2": -3.84, "asymmetry": 0.38}, "Pd1": {"Vzz_1e21_V_per_m2": -3.56, "asymmetry": 0.16, "isotope": "105Pd", "quadrupole_coupling_size_MHz": 56.8, "highest_NQR_line_MHz": 16.9}, "Pd2": {"Vzz_1e21_V_per_m2": -3.64, "asymmetry": 0.48, "isotope": "105Pd", "quadrupole_coupling_size_MHz": 58.1, "highest_NQR_line_MHz": 16.7}, "Pd3": {"Vzz_1e21_V_per_m2": -3.44, "asymmetry": 0.53, "isotope": "105Pd", "quadrupole_coupling_size_MHz": 54.8, "highest_NQR_line_MHz": 15.7}, "Pt": {"Vzz_1e21_V_per_m2": -3.86, "asymmetry": 0.81, "Vzz_axis": "along a (towards a neighbouring Pt)"}}}, "structure": {"cell": {"a": 2.761, "b": 3.939, "c": 8.224}, "sites": [["W", "1a", 0, 0, 0], ["W", "1d", 0.5, 0.5, 0.499], ["Pd", "1a", 0, 0, 0.3367], ["Pd", "1a", 0, 0, 0.6643], ["Pd", "1d", 0.5, 0.5, 0.8309], ["Pt", "1d", 0.5, 0.5, 0.1619]], "relaxed_in": "r²SCAN", "starting_structure": "a calculated one from the Open Quantum Materials Database"}, "ground_state": {"method": "r²SCAN", "program": "our DFT code", "energy_above_hull_meV_per_atom": 21, "magnetic_order": "none"}, "notes_on_the_results": {"notes": ["By Löwdin's projections in our DFT code, Pt's d orbitals hold 8.86 electrons, and dxy + dx²−y² − (dxz + dyz)/2 − dz² is −0.08, with z along the axis of Vzz. These counts move charge from anions to cations, so they compare only between sites with like neighbours, and to about 0.03 electron. A positive imbalance makes Vzz more positive, but uneven p orbitals, which aren't counted, often outweigh it.", "The gradient at Pd1, Pd2, Pd3 and Pt is what is left of large parts that cancel. In our repeats of gradients over 0.3 × 10²¹ V/m² that passed our other checks, our DFT code's and VASP's sizes differed by over a quarter at 3 of 36 sites of Pd.", "At W1, W2, Pd1, Pd2 and Pd3, a coarser mesh of k-points may change the gradient by up to a quarter, or by 0.04 × 10²¹ V/m² where it is small.", "We haven't compared a gradient at W1, W2 and Pt with measurement, so the known error doesn't cover it.", "Where the asymmetry is near 1, Vzz's sign and axis say little."]}, "run_times": {"this_property": ["Our DFT code, r²SCAN single point with electric field gradients (6 atoms, 4,410 k-points): 65 s on 4 vCPUs (Intel Xeon).", "Our DFT code, r²SCAN single point with electric field gradients on a coarser k-mesh as a check (6 atoms, 2,040 k-points): 64 s on 4 vCPUs (Intel Xeon).", "Our DFT code, r²SCAN single point (6 atoms, 936 k-points): 39 s on 4 vCPUs (AMD EPYC).", "Together these used 11 vCPU-minutes."]}}